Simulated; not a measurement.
{"step": "Ti(N(CH3)2)2Cl2* + Al(CH3)2Cl* → Ti(N(CH3)2)2Cl* + Al(CH3)2Cl2*", "face": "γ-TiAl(110)", "about": "Part of a network of reactions for the thermal atomic layer deposition of TiAl on itself. The slab was cut from the crystal at rev-vdW-DF2's lattice (a = 2.808, c = 4.064 Å), and is 8.4 Å thick, with its lowest 57% of atoms held and Al outermost. Its indices are those of the usual four-atom cell, whose a is √2 times that one. In rev-vdW-DF2 it had the lowest surface energy, by only 1 to 3%, of 8 endings of 5 low-index faces that aren't polar, each in its smallest cell, at chemical potentials midway between those of the film's equilibria with its two neighbouring solids. In rev-vdW-DF2's tests of this slab with Cl, CO and an adatom, a finer k-mesh than the energies' moved an energy of adsorption by up to 0.02 eV (1.3%), a wider cell (where the site was the same) by 0.02 eV (1.4%), and more held layers by 0.09 eV (6.0%), where the percentages are of those energies' mean size. The film is taken to be this form of the crystal, though it may grow in another, or be amorphous. The clean slab has no moment in rev-vdW-DF2, but r²SCAN+rVV10 has a magnetic state that is 5 meV an atom lower, which isn't used.", "method": "Plane-wave PAW DFT in our DFT code. rev-vdW-DF2 made the structures and vibrations, from starts that learned potentials proposed, and r²SCAN+rVV10, optB88-vdW and RPBE are single points on those structures. optB88-vdW is close kin to rev-vdW-DF2, so their agreement shows little, and RPBE has no dispersion, so it binds large fragments too weakly. A star marks what is adsorbed. Each fragment is alone in its cell on a clean face, where a film that grows is crowded and rough. Energies are electronic, with no zero-point energy unless they say so. The slab is Al64Ti48, with its lowest 64 atoms held, in a cell of 1.83 nm² by 27.5 Å, with a dipole correction. Its k-mesh is 2×2 shifted for structures and 2×2 shifted for energies, which are extrapolated from a Gaussian smearing of 0.2 eV. Each energy had a search for lower electronic states. rev-vdW-DF2's also tested for a magnet, and the other methods have spin only where it found one. Wavenumbers are with the slab held still, so by the reduced mass the stretch of a bond to one of its atoms is too low, by up to about half where that atom is much the lighter. Reactants and products are each at their lowest found, and apart, from runs that aren't among those timed here. For a metal complex that any cycle doses, a whole silane, H2, O2, O3 and N2O, that is only among the forms in which it lands from the gas. Atoms count as bonded within 1.22 times the sum of their covalent radii plus 0.1 Å, and hollows of different stacking aren't told apart.", "search": "The learned potential PET-MAD began 18 scans and 40 guesses with the bonds half made, and refined the lowest, which it also tried at 24 other places. Another learned potential climbed from 32 copies of the lowest tops. DFT tried 3 of the lowest paths, and a lower one may exist. Moves between sites and conformers are taken to be faster than the step. One calculator jumped between all these structures, which is the likely cause of any warning on its trajectory's energy.", "known_errors": ["Against 15 barriers of small molecules on Ru, Rh, Ir and NiAl, derived from measurements (three are those of functionals that match molecular beams, one of them RPBE), the mean absolute error was 0.41 eV (46% of the mean size) in rev-vdW-DF2, 0.50 (55%) in r²SCAN+rVV10, 0.35 (39%) in optB88-vdW and 0.16 (18%) in RPBE. On average rev-vdW-DF2 put the 7 from the gas 0.56 eV (77%) too low, the 5 splittings on the surface 0.29 eV (31%) too low and the 3 recombinations 0.28 eV (22%) too high. In rev-vdW-DF2, 29 differences between them of over 0.2 eV (0.87 on average) were 58% off, and 86% had the right sign. So rev-vdW-DF2 missed our pass mark (0.2 eV and 25%, with differences under 50% off and 85% right in sign). RPBE met it. Trends between faces are barely tested. No measured case had a halogen, a precursor or a large ligand, or was on Mo or a silicide.", "In all 26 whole reactions that were checked against tabulated enthalpies (of metal halides, carbonyls and RuO₄), all four methods put the way from the gaseous precursor to the film too far uphill, by a mean 1.6 to 1.9 eV a molecule (47% to 57% of the mean size). Their spread doesn't show this error, and how it's shared among the steps is unknown.", "A random 162 steps were searched again on PET-MAD alone, about three times as hard and from another seed. In rev-vdW-DF2 its top was over 0.1 eV lower (about 14% of a typical barrier) in 24, and that much higher in 11. Only 10 of the lower ones were converged saddles that lead to the products, and those were at most 0.5 eV lower.", "As a test of the program alone, VASP made r²SCAN+rVV10 single points on the same structures for 1099 steps of smaller fragments without spin. Its barriers differed from our DFT code's by a mean 0.004 eV (0.6% of their mean size), and by at most 0.03."], "outcome": "The top is a saddle that was converged on DFT's forces, with a negative curvature along its mode. DFT relaxations from its two sides gave the structures before and after it. Those could stop at 0.05 eV/Å, so either may be a shelf and no true minimum.", "top_above_the_reactants_eV": {"rev-vdW-DF2": 0.86, "r²SCAN+rVV10": 0.94, "optB88-vdW": 0.86, "RPBE": 1.06, "range": "0.20 eV, 22% of their mean size (0.08 eV without RPBE)"}, "reaction_energy_eV": {"rev-vdW-DF2": 0.28, "r²SCAN+rVV10": 0.4, "optB88-vdW": 0.15, "RPBE": -0.2, "range": "0.60 eV, 233% of their mean size (0.25 eV without RPBE)", "signs": "differ, but only by RPBE's"}, "rates": {"about": "By transition-state theory, at kT/h over the highest in free energy of the top and the two sides, with no tunnelling, diffusion or count of equivalent paths. Where two fragments meet, a constant is per site, and is to be multiplied by both coverages. The adsorbate's atoms vibrate harmonically on a rigid slab, with imaginary modes and those under 50 cm⁻¹ raised to that, which understates the entropy of what is loosely bound.", "°C": [200, 300, 400], "forward": {"rev-vdW-DF2_zero_point_change_to_the_top_eV": -0.02, "rev-vdW-DF2_prefactor_over_the_top_at_300_°C_per_s": "2.8e+12", "log10_rate_constant_per_s": {"rev-vdW-DF2": [3.4, 5.0, 6.2], "r²SCAN+rVV10": [2.6, 4.4, 5.6], "optB88-vdW": [3.4, 5.0, 6.1], "RPBE": [1.3, 3.3, 4.7], "range": [2.1, 1.7, 1.5], "range_without_RPBE": [0.8, 0.6, 0.6]}}, "backward": {"rev-vdW-DF2_zero_point_change_to_the_top_eV": 0.01, "rev-vdW-DF2_prefactor_over_the_top_at_300_°C_per_s": "1.1e+10", "log10_rate_constant_per_s": {"rev-vdW-DF2": [3.7, 4.8, 5.6], "r²SCAN+rVV10": [4.3, 5.2, 5.9], "optB88-vdW": [2.3, 3.7, 4.6], "RPBE": [-3.5, -1.2, 0.4], "range": [7.8, 6.4, 5.5], "range_without_RPBE": [2.0, 1.5, 1.3]}}}, "in_rev-vdW-DF2": {"apart": {"Ti(N(CH3)2)2Cl2*": "Ti to 4 Al and 1 Ti; N to 1 Al (×2); Cl to 1 Al (×2)", "Al(CH3)2Cl*": "Al to 4 Al and 1 Ti; C to 1 Al; Cl to 1 Al", "Al(CH3)2Cl2*": "Cl to 1 Al (×2)", "Ti(N(CH3)2)2Cl*": "Ti to 4 Al and 1 Ti; N to 1 Al (×2)"}, "along_the_path": {"before": {"eV_against_the_top_on_the_structures_mesh": -0.69, "parting_Ti1–Cl20_Å": 2.38, "forming_Cl20–Al22_Å": 4.47, "bonded": "Ti to 4 Al and 1 Ti; N to 1 Al (×2); Cl to 1 Al (×3); Al to 3 Al and 1 Ti; C to 1 Al"}, "top": {"eV_against_the_top_on_the_structures_mesh": 0.0, "parting_Ti1–Cl20_Å": 3.95, "forming_Cl20–Al22_Å": 3.14, "bonded": "Ti to 4 Al and 1 Ti; N to 1 Al (×2); Cl to 2 Al; Cl to 1 Al (×2); Al to 3 Al and 1 Ti; C to 1 Al"}, "after": {"eV_against_the_top_on_the_structures_mesh": -0.26, "parting_Ti1–Cl20_Å": 4.73, "forming_Cl20–Al22_Å": 2.45, "bonded": "Ti to 4 Al and 1 Ti; N to 1 Al (×2); Cl to 1 Al (×3); Al to 3 Al and 1 Ti; C to 1 Al"}}, "at_the_top": {"bonds_to_the_slab_Å": {"Ti1–Ti(s)": [2.7], "Ti1–Al(s)": [2.78, 2.82, 2.89, 3.02], "N6–Al(s)": [1.99], "N15–Al(s)": [1.98], "Cl20–Al(s)": [2.38, 2.7], "Cl21–Al(s)": [2.42], "Al22–Al(s)": [2.61, 2.85, 3.09], "Al22–Ti(s)": [2.89], "C23–Al(s)": [2.27], "Cl31–Al(s)": [2.33]}, "own_bonds_Å": {"Ti1–N6": 2.17, "C2–N6": 1.47, "N6–C7": 1.48, "Ti1–N15": 2.19, "C11–N15": 1.48, "N15–C16": 1.48, "Ti1–Cl21": 2.35, "Al22–C23": 2.16, "Al22–C27": 1.98, "Al22–Cl31": 2.45}, "bader_charge_e": -2.81, "bader_charges_e": {"Ti1": 1.2, "C2": 0.28, "N6": -1.35, "C7": 0.3, "C11": 0.29, "N15": -1.36, "C16": 0.29, "Cl20": -0.84, "Cl21": -0.72, "Al22": 1.47, "C23": -0.86, "C27": -0.69, "Cl31": -0.86}, "work_function_eV": {"clean": 4.27, "with_it": 4.06}, "d_band_centre_of_the_bonded_atoms_when_clean_eV": 1.13, "moment_of_the_cell_μB": 0.11, "largest_move_of_a_slab_atom_Å": 0.23, "wavenumbers_cm-1": "40i 62 74 83 84 103 109 112 120 126 133 135 139 155 162 179 183 184 194 205 210 212 218 226 233 244 248 255 269 276 281 288 302 317 330 392 399 402 487 497 533 607 650 667 692 883 892 1014 1022 1065 1071 1083 1092 1118 1125 1170 1184 1194 1200 1374 1382 1384 1384 1394 1399 1407 1411 1415 1416 1434 1436 1436 1438 1450 1452 2845 2882 2885 2893 2895 2907 2914 2928 2940 2948 2954 2983 3008 3011 3018 3022 3024 3047", "structure_Å": "Ti1 0.00 0.00 1.48; C2 2.62 -0.90 2.62; H3 2.37 -1.76 1.99; H4 2.25 -1.09 3.64; H5 3.73 -0.84 2.67; N6 2.06 0.35 2.07; C7 2.56 1.46 2.90; H8 2.29 2.43 2.47; H9 3.66 1.40 2.97; H10 2.15 1.42 3.93; C11 -2.84 0.28 2.85; H12 -2.43 0.53 3.85; H13 -3.85 -0.15 3.00; H14 -2.93 1.22 2.29; N15 -1.98 -0.68 2.14; C16 -1.96 -1.93 2.94; H17 -3.00 -2.26 3.15; H18 -1.46 -1.78 3.91; H19 -1.46 -2.74 2.40; Cl20 0.94 -3.79 2.08; Cl21 -0.33 2.11 2.46; Al22 1.63 -6.82 1.64; C23 -0.41 -6.87 2.33; H24 0.10 -6.89 3.31; H25 -1.11 -7.72 2.41; H26 -0.98 -5.93 2.28; C27 2.91 -6.26 3.05; H28 3.76 -6.97 3.04; H29 3.31 -5.24 2.93; H30 2.44 -6.33 4.04; Cl31 1.57 -9.15 2.41; Ti(s) -0.06 -0.05 -1.22; Al(s) 2.33 0.73 0.14; Al(s) -2.43 -0.92 0.23; Al(s) -0.03 2.44 0.08; Al(s) -0.21 -2.59 -0.05; Al(s) 2.09 -4.22 0.03; Ti(s) 1.98 -6.73 -1.23; Al(s) -0.40 -7.45 0.13; Al(s) 1.92 -9.21 0.11"}}, "notes": ["Whatever has over nine atoms other than H is in a wider cell than the rest. Each energy is taken against its own cell's clean slab.", "Past the top further bonds part, to give Ti(N(CH3)2)2Cl* + Al(CH3)2Cl* + Cl*, so the path doesn't end at the equation's products, and any backward rate follows only from detailed balance."], "doubts": ["Some of these results are doubtful; see the notes after them."], "notes_on_the_results": {"doubts": ["The top has a moment, but r²SCAN+rVV10 would make the whole slab a magnet. So that method ran without spin, and its energy includes rev-vdW-DF2's change with spin, of 0.00 eV.", "The top has a moment in RPBE that differs from rev-vdW-DF2's by over 2 μB, so that energy may include the slab's own magnetism."]}, "run_times": ["a search for a fragment's poses with the learned potential PET-MAD (133 atoms): 1,785 s on 16 vCPUs (AMD EPYC).", "a search for a step's saddles with the learned potential PET-MAD (143 atoms): 3,760 s on 16 vCPUs (AMD EPYC).", "rev-vdW-DF2 search for a saddle and its ends in our DFT code, with the learned potential PET-MAD choosing the steps (143 atoms): 12,519 s on 16 vCPUs (Intel Xeon).", "rev-vdW-DF2 relaxation of a slab in our DFT code (112 atoms): 58 s on 16 vCPUs (AMD EPYC).", "rev-vdW-DF2 single point on a slab in our DFT code, with a search for lower electronic states, 4 runs (112 to 143 atoms): 32 to 1,857 s each on 16 vCPUs (AMD EPYC, Intel Xeon).", "r²SCAN+rVV10 single point on a slab in our DFT code, with a search for lower electronic states, 2 runs (112 to 143 atoms): 96 to 266 s each on 16 vCPUs (AMD EPYC).", "optB88-vdW single point on a slab in our DFT code, with a search for lower electronic states, 2 runs (112 to 143 atoms): 53 to 619 s each on 16 vCPUs (AMD EPYC).", "RPBE single point on a slab in our DFT code, with a search for lower electronic states, 2 runs (112 to 143 atoms): 35 to 2,747 s each on 16 vCPUs (AMD EPYC, Intel Xeon).", "searches for saddles and their ends with a learned potential, and not DFT (143 atoms): 30 s on one shared H100.", "rev-vdW-DF2 force constants of an adsorbate by finite differences in our DFT code, 6 runs (143 atoms): 1,642 to 6,326 s each on 16 vCPUs (AMD EPYC, Intel Xeon)."]}